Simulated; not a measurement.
{"formula": "Ca3EuI8", "space_group": "R-3m", "property": "refractive index and optical absorption", "method": {"name": "r²SCAN+rVV10 by independent particles, moved to HSE06's gap, without excitons, local fields, phonons or spin–orbit coupling", "program": "dft", "known_error": "We have no test on magnets, and in our tests on 54 other crystals with direct gaps over 1.2 eV, it missed the refractive index measured below the gap by 3% on average."}, "notes": ["Spin–orbit coupling, which is left out, narrows the band gap by an estimated 0.31 eV, and may move the onsets by as much. A solar cell's efficiency could be far from this one.", "The onsets share the error of HSE06's gap. In our tests on three rock-salt chalcogenides of divalent europium, HSE06's gap was 1 to 1.5 eV narrower than the measured one, and we have no test on its other compounds.", "The remaining notes are on the crystal's structure and ground state.", "r²SCAN can make the volume of a compound of divalent Eu 5% too small.", "r²SCAN puts europium's filled 4f states too high, so the real gap may be much wider than r²SCAN's.", "With spin–orbit coupling a gap in r²SCAN+rVV10 is usually too narrow, so it needn't be nearer the real one than the gap without.", "r²SCAN+rVV10 can choose the wrong magnetic order, or give one to a crystal that really has none."], "caution": "Some of these results are doubtful; see the notes after them.", "structure": {"cell": {"a": 9.037, "c": 21.021}, "sites": [["Ca", "9d", 0.5, 0, 0.5], ["Eu", "3b", 0, 0, 0.5], ["I", "6c", 0, 0, 0.2504], ["I", "18h", 0.1622, 0.8378, 0.0817]], "relaxed_in": "r²SCAN+rVV10", "starting_structure": "a guess, made by putting other elements into another crystal's structure, and relaxing or resizing it with learned potentials"}, "values": {"refractive_index_at_long_wavelengths": 1.84, "electronic_permittivity": 3.39, "refractive_index_at_589_nm": 1.88, "refractive_index_at_589_nm_by_polarisation": {"across c": 1.89, "along c": 1.86}, "birefringence_at_long_wavelengths": 0.024, "birefringence_at_589_nm": 0.03, "abbe_number": 28, "onset_of_direct_absorption_at_1_per_μm_eV": 3.31, "onset_above_band_gap_eV": 0.07, "onset_of_direct_absorption_at_10_per_μm_eV": 6.7, "direct_absorption_at_589_nm_per_μm": 0, "efficiency_of_an_ideal_solar_cell_0.5_μm_thick_by_direct_absorption_percent": 2.1}, "ground_state": {"method": "r²SCAN+rVV10", "program": "dft", "energy_above_hull_meV_per_atom": 7, "magnetic_order": "ferromagnetic", "kind_of_order_is_decided_in_this_method": false}, "notes_on_the_results": {"notes": ["Every transition is moved up by 2.04 eV, which makes the least direct gap 3.24 eV, as in HSE06. That is also its band gap.", "The transition across r²SCAN+rVV10's least direct gap, at Γ, is weak: its Kane energy 2|p|²/m is 0.04 eV, as a mean over polarisations (0.06 across c and 0.01 along c). Several states lie at each end, and the Kane energy is summed over those at one end. No transition at that point up to 3.0 eV higher has a mean Kane energy of 1 eV.", "Some polarisation reaches 1 per μm at 3.30 eV, and at 3.40 eV all of them do, a spread of 0.10 eV. By axis, it is first reached at 3.30 eV across c and 3.40 eV along c.", "Up to 10 eV, the mean ε₂, smoothed by 0.1 eV, has peaks of 0.43 at 3.7 eV, 0.19 at 5.6 eV, 5.7 at 7.2 eV and 7.1 at 9.3 eV.", "The shift exceeds the gap that it corrects, so the strength of the absorption near the edge is uncertain. Where that absorption is strong, the index is uncertain too, even at long wavelengths. In a magnet one shift for all transitions is crude, and those within an ion's own shell, which colour many such crystals, are missing. Local fields would lower the index and the absorption most for light polarised perpendicular to its layers. In our tests on four layered semiconductors, that index less the one within the layers was 0.2 to 0.6 too high, so a large birefringence may be half the real one, and a small one many times too small or of the wrong sign. If p, d or f levels of I form a band edge, spin–orbit coupling mixes them, which can brighten a weak or forbidden transition, though not one that parity forbids, and can shrink the spread between polarisations. r²SCAN+rVV10 misplaces the f levels of Eu, so the transitions from or to them are unreliable.", "The remaining notes are on the crystal's structure and ground state.", "The crystal's relaxation began in space group C2/m with 12 atoms in the primitive cell, and ended within 0.03 Å of the higher symmetry of space group R-3m.", "The magnetic order is undecided, since the lowest states are too close to rank with confidence. The spins lie 8.7 Å or more apart and hardly couple, so they would be paramagnetic at all but the lowest temperatures.", "The gap depends on the order: in r²SCAN+rVV10 and on the same k-points, another state, with opposed spins and no net moment, has a gap that is 0.06 eV wider."]}, "run_times": {"this_property": ["HSE06 single point with band energies (12 atoms, 16 k-points, bands at 3 k-points, spin-polarised): 50 s on 16 vCPUs (Intel Xeon).", "r²SCAN+rVV10 single point with independent-particle optics (12 atoms, 98 k-points, 205 bands, k·p interpolation between the k-points, spin-polarised): 86 s on 16 vCPUs (Intel Xeon).", "r²SCAN+rVV10 single point with independent-particle optics (12 atoms, 98 k-points, 1 k-point for the optics, 49 empty bands, spin-polarised): 64 s on 16 vCPUs (Intel Xeon).", "Together these used 53 vCPU-minutes."]}}